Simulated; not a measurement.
{"formula": "CrRh6Pd", "space_group": "P4/mmm", "property": "magnetic ground state among collinear orders", "method": {"name": "r²SCAN", "program": "dft", "known_error": "On metals of V to Ni other than oxides and halides in our tests, it told rightly whether a magnet has a net moment or is an antiferromagnet in 82 of 96, made strong magnets' net moments 14% too large on average, and gave moments to 13 of 22 that have no magnetic order. Its competing phases and elements may have used any of our builds. Put on one zero, their energies agreed within 0.13 meV per atom in nine of ten, but about one magnetic run in fifty ended in another state."}, "notes": ["The moments are spins alone, and a site's is that within a sphere whose radius is about 0.4 of its atom's shortest bond.", "A label such as Rh1 counts that element's sites, in the structure's order.", "The polarisation is averaged over about 0.1 eV.", "Moments that are too large can reverse the polarisation's sign, as they do in iron.", "r²SCAN puts the magnetic metals Cr, Fe and Co too low in energy beside many of their compounds, so one that has been made can seem unstable, most of all where that element is among its competing phases.", "In our tests r²SCAN made most magnetic metals' net moments too large, a few by over half. A weak moment can be several times too large, and even a large one may not be real."], "caution": "Some of these results are doubtful; see the notes after them.", "values": {"magnetic_order": "ferrimagnetic", "kind_of_order_is_decided_in_this_method": true, "net_moment_μB_per_formula_unit": 0.5, "magnetisation_T": 0.052, "site_moments_μB": {"Cr": 2.58, "Rh1": -0.25, "Rh2": -0.43, "Rh3": -0.35, "Pd": -0.25}, "spin_polarisation_at_fermi_level_percent": 28, "list_of_orders": [{"order": "parallel spins on Cr", "energy_meV_per_magnetic_atom": 0}, {"order": "spins opposed in none of the Cr–Cr pairs at 3.80 Å and half at 7.63 Å", "energy_meV_per_magnetic_atom": 32}, {"order": "spins opposed in none of the Cr–Cr pairs at 3.80 Å and all at 7.63 Å", "energy_meV_per_magnetic_atom": 56}, {"order": "spins opposed in all of the Cr–Cr pairs at 3.80 Å and all at 7.63 Å", "energy_meV_per_magnetic_atom": 64}]}, "structure": {"cell": {"a": 3.802, "c": 7.626}, "sites": [["Cr", "1a", 0, 0, 0], ["Rh", "1c", 0.5, 0.5, 0], ["Rh", "1d", 0.5, 0.5, 0.5], ["Rh", "4i", 0, 0.5, 0.2434], ["Pd", "1b", 0, 0, 0.5]], "relaxed_in": "r²SCAN", "starting_structure": "a calculated one from the Alexandria database"}, "ground_state": {"method": "r²SCAN", "program": "dft", "energy_above_hull_meV_per_atom": 29}, "notes_on_the_results": {"notes": ["By their coarse meshes of k-points, the list's energies can be several meV off.", "The sites' moments are largely cancelled by an opposed spin that is spread over the other atoms and between them.", "This is the lowest state found from nine collinear starts. The list's distances and energies, per Cr, are from rougher runs with fewer k-points, on the structure relaxed from parallel spins. With the full k-points, and relaxed only where that promised a gain, the best other state of short period whose large spins aren't parallel (spins opposed in none of the pairs at 3.80 Å and all at 7.63 Å) lies 52 meV per Cr higher. An order that turns over less often, as with two layers up and two down, or unevenly, as with one spin in four, lies closer to parallel spins, at +32 meV per Cr in the rougher runs, but isn't counted as the best other state. The list leaves out further states, from +67 up."]}}